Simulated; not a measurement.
{"formula": "In(NO3)3", "space_group": "Cc", "property": "Seebeck coefficient against doping and temperature", "of": {"carriers": "holes"}, "method": {"name": "Boltzmann equation at a constant relaxation time, on HSE06's bands with spin–orbit coupling, as our own script fitted them to its levels and r²SCAN's", "program": "The DFT code and BoltzTraP2 26.3.1", "known_error": "In our only tests with gaps over 1 eV in r²SCAN, on three oxides and TiCoSb, whose gaps reach 2.2 eV, it fell short of all 14 measured coefficients, typically by a third."}, "notes": ["BoltzTraP2 interpolated the bands from 58 k-points that symmetry leaves distinct, and misses further points near the edges by about 1 meV.", "Each mass is that of one parabolic band with as many holes and the same conductivity or Seebeck coefficient.", "While one sign of carrier conducts, the coefficient depends on how the relaxation time changes with energy, and not on its length. The second set of values has scattering in proportion to the density of states, which in doped crystals missed measurements by more, nearly always falling short, and sometimes had the wrong sign.", "The highest power factor is sought among the dopings of 10¹⁷ to 10²¹ per cm³ that give the coefficient the carriers' own sign, and leave the Fermi level within 0.5 eV of the gap.", "Doping only moves the Fermi level in the static crystal's bands, which is crude at 10²¹ per cm³. Phonon drag and polarons are left out, and whether the crystal can be so doped or so heated isn't calculated.", "The remaining notes are on the crystal's structure and ground state.", "The gap in r²SCAN is typically 20 to 30% too narrow, by our tests."], "caution": "Some of these results are doubtful; see the notes after them.", "structure": {"cell": {"a": 13.713, "b": 7.641, "c": 8.842, "beta": 122.23}, "sites": [["In", "4a", 0, 0.2292, 0], ["N", "4a", 0.0294, 0.4918, 0.7616], ["N", "4a", 0.2309, 0.162, 0.1845], ["N", "4a", 0.4321, 0.4388, 0.6996], ["O", "4a", 0.0424, 0.3321, 0.8116], ["O", "4a", 0.0559, 0.3864, 0.3635], ["O", "4a", 0.1615, 0.0593, 0.0649], ["O", "4a", 0.1908, 0.2958, 0.2156], ["O", "4a", 0.3361, 0.1312, 0.2678], ["O", "4a", 0.3648, 0.3312, 0.5858], ["O", "4a", 0.4074, 0.5103, 0.8023], ["O", "4a", 0.4879, 0.0118, 0.5952], ["O", "4a", 0.5246, 0.4723, 0.7075]], "relaxed_in": "r²SCAN", "starting_structure": "a calculated one from the Alexandria database"}, "values": {"net_doping_per_cm3": [1e+18, 1e+19, 1e+20, 1e+21], "seebeck_coefficient_microvolt_per_K": {"300 K": [738, 540, 341, 131], "600 K": [756, 558, 358, 150], "900 K": [775, 576, 377, 174]}, "seebeck_coefficient_with_scattering_by_density_of_states_microvolt_per_K": {"300 K": [743, 545, 346, 141], "600 K": [759, 561, 361, 152], "900 K": [774, 575, 376, 170]}, "seebeck_coefficient_by_axis_microvolt_per_K": {"best conducting": {"300 K": [744, 546, 346, 135], "600 K": [756, 558, 358, 149], "900 K": [769, 570, 371, 164]}, "second": {"300 K": [684, 485, 285, 73], "600 K": [730, 531, 332, 132], "900 K": [783, 585, 387, 196]}, "third": {"300 K": [749, 552, 355, 177], "600 K": [922, 724, 527, 339], "900 K": [956, 758, 559, 358]}}, "conductivity_over_relaxation_time_1e18_per_ohm_m_s": {"300 K": [0.0033, 0.033, 0.33, 3.0], "600 K": [0.0022, 0.022, 0.22, 1.9], "900 K": [0.0016, 0.016, 0.16, 1.4]}, "conductivity_over_relaxation_time_by_axis_1e18_per_ohm_m_s": {"best conducting": {"300 K": [0.0088, 0.088, 0.88, 8.2], "600 K": [0.0062, 0.062, 0.61, 5.4], "900 K": [0.0043, 0.043, 0.43, 3.8]}, "second": {"300 K": [0.00097, 0.0096, 0.093, 0.62], "600 K": [0.00046, 0.0046, 0.045, 0.35], "900 K": [0.00032, 0.0031, 0.031, 0.26]}, "third": {"300 K": [5.9e-05, 0.00059, 0.0058, 0.052], "600 K": [8.1e-05, 0.00081, 0.0082, 0.089], "900 K": [0.00014, 0.0014, 0.014, 0.15]}}, "fermi_level_below_the_valence_band_top_eV": {"300 K": [-0.18, -0.12, -0.06, 0.01], "600 K": [-0.39, -0.27, -0.15, -0.02], "900 K": [-0.62, -0.44, -0.26, -0.07]}, "conductivity_mass_in_electron_masses": {"300 K": [8.6, 8.6, 8.6, 9.5], "600 K": [13, 13, 13, 14], "900 K": [18, 18, 18, 20]}, "seebeck_mass_in_electron_masses": {"300 K": [6.7, 6.7, 6.5, 5.1], "600 K": [3.8, 3.8, 3.8, 3.1], "900 K": [2.9, 2.9, 2.9, 2.5]}, "highest_power_factor_over_relaxation_time_1e10_W_per_m_K2_s": {"300 K": 6.1, "600 K": 4.9, "900 K": 4.3}, "doping_at_that_power_factor_per_cm3": {"300 K": 5e+20, "600 K": 6e+20, "900 K": 7e+20}, "seebeck_coefficient_at_that_power_factor_microvolt_per_K": {"300 K": 197, "600 K": 201, "900 K": 202}, "gap_of_these_bands_eV": 5.3}, "ground_state": {"method": "r²SCAN", "program": "dft", "energy_above_hull_meV_per_atom": 0, "magnetic_order": "none"}, "notes_on_the_results": {"notes": ["The holes are so heavy that they may hop rather than move in bands, which the calculation assumes.", "The bands are r²SCAN's, corrected by a fit to HSE06's own levels at 37 k-points. Near the edges the fit misses a point that is left out of it by about 5 meV, on average.", "The bands have a gap of 5.30 eV, against a gap of 3.82 eV in r²SCAN with spin–orbit coupling.", "Within 0.3 eV of their top, the valence bands have maxima at Γ (one valley) and at the zone-boundary point k = (0, 0, 0.5) (one valley, 0.16 eV lower). Here k is in the reciprocal axes of the conventional cell. Valleys with a barrier of under 15 meV between them count as one.", "The values without an axis are for grains of all orientations side by side. In so low a symmetry the axes are the conductivity's principal ones, which are found anew at each doping and temperature. It can conduct under 5% as well along the third as it does at best, so the coefficient there is of little use.", "The remaining notes are on the crystal's structure and ground state.", "The crystal's relaxation moved far from the starting structure."]}, "run_times": {"this_property": ["r²SCAN+SOC single point with band energies, 4 runs (26 atoms, 3×3×3 k-mesh): from 41 s (bands at 7 k-points) to 1.9 min (bands at 32 k-points) on 16 vCPUs (Intel Xeon), summing to 5.3 min.", "Gaussian-process model of a hybrid's correction to the bands, 3 runs: 2 s each on 4 vCPUs, summing to 6 s.", "HSE06+SOC single point with band energies, 4 runs (26 atoms, 16 k-points, light settings): from 3.3 min (bands at 6 k-points) to 4.8 min (bands at 9 k-points) on 32 vCPUs (Intel Xeon), summing to 16 min.", "BoltzTraP2, band interpolation and Boltzmann transport (26 atoms, 30 bands, 58 irreducible k-points): 8 s on 4 vCPUs (Intel Xeon).", "BoltzTraP2, band interpolation and search for valleys (26 atoms, 30 bands, 58 irreducible k-points): 3 s on 4 vCPUs (Intel Xeon).", "Together these used 10 vCPU-hours."]}}